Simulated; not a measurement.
{"formula": "CuClF2", "space_group": "P-1", "property": "band gap", "method": {"name": "HSE06, without phonons or spin–orbit coupling", "program": "dft", "known_error": "In our tests on 44 magnetic insulators of 3d metals, HSE06 missed the measured gap, mostly an edge of absorption, by 0.7 eV on average, and was usually too wide."}, "notes": ["Excitations within a partly filled d shell can absorb light far below this gap.", "Coordinates of k are in the reciprocal axes of the conventional cell.", "The remaining notes are on the crystal's structure and ground state.", "r²SCAN+rVV10 can choose the wrong magnetic order, or give one to a crystal that really has none."], "caution": "The crystal's structure or ground state is in some doubt; see the notes after the results.", "structure": {"cell": {"a": 3.462, "b": 5.223, "c": 7.409, "alpha": 90.88, "beta": 100, "gamma": 100.01}, "sites": [["Cu", "2i", 0.2504, 0.2495, 0.4982], ["Cl", "2i", 0.1175, 0.189, 0.0107], ["F", "2i", 0.2512, 0.5631, 0.3712], ["F", "2i", 0.2534, 0.9375, 0.627]], "relaxed_in": "r²SCAN+rVV10", "starting_structure": "a calculated one from the Alexandria database"}, "values": {"band_gap_eV": 3.01, "gap_type": "direct", "valence_top_at": "zone-boundary point k = (0, 0.5, −0.5)", "conduction_bottom_at": "zone-boundary point k = (0, 0.5, −0.5)", "least_direct_gap_eV": 3.01, "sizes_of_the_largest_moments_within_atomic_spheres_μB": {"Cu": 0.81}}, "ground_state": {"method": "r²SCAN+rVV10", "program": "dft", "energy_above_hull_meV_per_atom": 92, "band_gap_eV": 1.02, "magnetic_order": "ferromagnetic", "kind_of_order_is_decided_in_this_method": false}, "notes_on_the_results": {"notes": ["Both edges belong to the minority spin.", "The remaining notes are on the crystal's structure and ground state.", "The crystal's relaxation began in space group P1 with 8 atoms in the primitive cell, and ended within 0.03 Å of the higher symmetry of space group P-1.", "The magnetic order is undecided, since the lowest states are too close to rank with confidence.", "The gap depends on the order: in r²SCAN+rVV10 and on the same k-points, another state, with opposed spins and no net moment, has a gap that is 0.06 eV wider."]}, "run_times": {"this_property": ["HSE06 single point with band energies (8 atoms, 72 k-points, bands at 10 k-points, spin-polarised): 51 s on 16 vCPUs (Intel Xeon)."]}}